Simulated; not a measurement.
{"material": "amorphous Ta₇₉Si₂₁ oxide", "family": "amorphous high-κ oxides", "design": {"base": "Ta", "second": "Si", "second_percent": 21, "third": null, "third_percent": 0, "fourth": null, "fourth_percent": 0, "nitrogen": 0}, "nominal_atomic_percent": {"O": 70.54, "Si": 6.19, "Ta": 23.27}, "method": "The learned potential PET-MAD-S 1.6 cooled 6 melts of about 101 atoms (starting temperature 4100 to 4500 K) at 90 to 98 K/ps, with its pressure corrected to DFT's, to 45% of their starting temperature, and then to 300 K in a few ps. r²SCAN+rVV10 then relaxed each glass's atoms and volume at 0 K. Springs kept the hot anions from pairing. So fast a quench leaves more disorder than a real glass has, and the composition may really crystallise or unmix. VASP then calculated the cells in r²SCAN+rVV10 at one k-point, without spin. A cell counts as relaxed if no force is over 0.15 eV/Å. A learned potential proposes how the ions follow a strain or a field, and directions in which it slides are pinned. That can leave one cell's modulus a fifth too high. The moduli are Voigt's averages, an upper bound. Neighbours are counted within 1.32 times the cation's usual distance to its three nearest anions, and their means are over the cations. The mean bond length averages each kind of bond's median. The formation energy is from the elements' crystals and molecules, whose runs had their own cutoff and k-meshes, with no correction. The electrons' responses are plain r²SCAN's. The spectrum is of independent electrons on a finer mesh, with the empty bands raised by HSE06's shift. Tauc's line is fitted where α is 30,000 to 200,000 per cm, and no gap is given where it ends well below the cells' lowest transitions. The index is at 633 nm, from ε∞ in a finite field, with that spectrum's dispersion.", "check_against_measurements": {"summary": "Against measurements on dense films and bulk glasses of oxides and oxynitrides, this method's mean error, and its root-mean-square error in a change, were: density 1% low and 5% (45 cases); Young's modulus 18% low and 21% (29 cases); index 1% high and 3% (34 cases); dielectric constant κ 3% low and 37% (76 cases); Tauc gap 13% low and 23% (31 cases, and 1 with no value). Over amorphous materials of all sorts, they were 1% high and 2% for 50 bond lengths, and 1% high and 13% for 53 coordination numbers. No formation energy or thermal conductivity was compared.", "properties": {"density": {"bar": "met", "least_change_taken_as_resolved": "12%"}, "Young's modulus": {"bar": "missed, with an error in a change of 21% (23% among films), against a bar of 11% and 64% for predicting no change", "least_change_taken_as_resolved": "26%"}, "refractive index": {"bar": "missed, with an error in a change of 4.1% among films, against a bar of 3.5% and 19% for predicting no change", "least_change_taken_as_resolved": "7%"}, "dielectric constant κ": {"bar": "missed, with an error in a change of 37% (45% among films), against a bar of 15% and 90% for predicting no change", "least_change_taken_as_resolved": "57%"}, "Tauc gap": {"bar": "missed, with an error in a change of 23%, against a bar of 9% and 39% for predicting no change", "least_change_taken_as_resolved": "26%"}, "mean bond length": {"bar": "missed, with an error in a change of 2.7% among films, against a bar of 2% and 22% for predicting no change", "least_change_taken_as_resolved": "4%"}, "mean coordination number": {"bar": "missed, with an error in a change of 13% (15% among films), against a bar of 10% and 69% for predicting no change", "least_change_taken_as_resolved": "17%"}}}, "density_g_per_cm3": {"mean": 6.483, "standard_error": 0.142, "cells": 6}, "youngs_modulus_gpa": {"mean": 90.563, "standard_error": 4.276, "cells": 6}, "refractive_index": {"mean": 1.974, "standard_error": 0.028, "cells": 4}, "static_dielectric_constant": {"mean": 14.664, "standard_error": 1.157, "cells": 4}, "tauc_gap_ev": {"mean": 4.769, "standard_error": 0.044, "cells": 4}, "mean_coordination": {"mean": 5.257, "standard_error": 0.072, "cells": 6}, "mean_bond_length_angstrom": {"mean": 1.897, "standard_error": 0.007, "cells": 6}, "formation_energy_ev_per_atom": {"mean": -3.0, "standard_error": 0.005, "cells": 6}, "reuss_lower_bound_on_youngs_modulus_gpa": 81.426, "neighbours": {"O": {"Si": {"number": 0.347, "median_distance_angstrom": 1.623}, "Ta": {"number": 1.846, "median_distance_angstrom": 1.948}}, "Si": {"O": {"number": 4.027, "median_distance_angstrom": 1.623}}, "Ta": {"O": {"number": 5.577, "median_distance_angstrom": 1.948}}}, "spectrum": {"note": "Near and below the gap it includes the defect states that so fast a quench leaves.", "photon_energy_ev": [3.8, 4.3, 4.8, 5.3, 5.8, 6.3, 6.8, 7.3, 7.8], "epsilon_2": [0.0, 0.0, 0.042, 0.732, 2.453, 4.027, 4.594, 4.623, 4.117]}, "notes_on_the_results": {"remarks": ["HSE06's highest filled and lowest empty levels at Γ, which may be a defect's, lie 4.62, 4.65, 4.84, 4.72 eV apart in the cells. It puts the six levels on each side of the gap 1.07 eV further apart, on average, than r²SCAN does.", "Tauc's line is fitted to the cells' mean r²SCAN spectrum of independent electrons, raised by that much, where α is 30,000 to 200,000 cm⁻¹. α first reaches 10,000 cm⁻¹ at 4.95 eV and 100,000 cm⁻¹ at 5.40 eV.", "The cells' own indices are 2.006, 1.975, 1.892, 2.022, and those cells' mean density is 6.426 g/cm³."]}, "run_times": ["melt and quench on the learned potential PET-MAD-S 1.6, 4 runs (102 atoms): 7,183 to 7,709 s each on 4 vCPUs (AMD EPYC).", "r²SCAN+rVV10 relaxation in VASP, 6 runs (98 to 102 atoms): 390 to 1,342 s each on 16 vCPUs (AMD EPYC, Intel Xeon).", "r²SCAN response to a field in VASP, 4 runs (98 to 102 atoms): 1,341 to 3,204 s each on 16 vCPUs (AMD EPYC, Intel Xeon).", "r²SCAN+rVV10 force constants in VASP, 4 runs (98 to 102 atoms): 645 to 960 s each on 16 vCPUs (AMD EPYC, Intel Xeon).", "r²SCAN+rVV10 elastic constants in VASP, 6 runs (98 to 102 atoms): 778 to 1,539 s each on 16 vCPUs (AMD EPYC, Intel Xeon).", "HSE06 levels in VASP, 4 runs (98 to 102 atoms): 265 to 400 s each on 16 vCPUs (AMD EPYC).", "r²SCAN optical spectrum in VASP, 4 runs (98 to 102 atoms): 637 to 930 s each on 16 vCPUs (AMD EPYC, Intel Xeon).", "melt and quench on the learned potential PET-MAD-S 1.6 (with VASP's single points, to correct its pressure), 2 runs (98 to 102 atoms): 5,608 to 13,471 s each on 4 vCPUs (AMD EPYC).", "r²SCAN response to a field in VASP (again, by damped steps, as the Born charges had missed their sum rule) (98 atoms): 3,726 s on 16 vCPUs (AMD EPYC)."]}